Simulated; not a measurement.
{"formula": "Pd3Cu", "space_group": "P6_3/mmc", "property": "relaxed structure and formation energy", "method": {"name": "r²SCAN", "program": "dft", "known_error": "On alloys and other crystals with few anions or none in our tests, it missed measured formation enthalpies by 0.05 eV per atom and volumes by 1.5% on average. Its competing phases and elements may have used any of our builds. Put on one zero, their energies agreed within 0.13 meV per atom in nine of ten, but about one magnetic run in fifty ended in another state."}, "notes": ["A learned potential took the relaxation's first steps, and DFT finished it. No distortion of lower symmetry was looked for, except any that an order of spins or orbitals brings, so the crystal may be unstable against one.", "The hull is built from a list of measured and predicted phases of these elements, in the same method. Most of those were relaxed by a learned potential and then loosely by DFT, which in a few left the potential's cell as it was.", "In our tests the cohesive energies of 22 transition metals missed by 0.4 eV per atom on average, and a compound carries its elements' errors in proportion.", "The states at the Fermi level are averaged over about 0.1 eV.", "The formation energy is relative to fcc Pd (ferromagnetic in r²SCAN, unlike the real metal; the moments lower that metal by about 10 meV per Pd atom) and fcc Cu."], "caution": "Some of these results are doubtful; see the notes after them.", "values": {"formation_energy_eV_per_atom": -0.042, "energy_above_hull_meV_per_atom": 20, "cohesive_energy_eV_per_atom": 4.09, "band_gap_eV": 0.0, "states_at_fermi_level_per_eV_per_atom": 1.09, "unenhanced_sommerfeld_coefficient_mJ_per_K2_per_mol_of_atoms": 2.56, "density_g_per_cm3": 11.23, "volume_Å3_per_atom": 14.16, "magnetic_order": "ferromagnetic", "kind_of_order_is_decided_in_this_method": false, "net_moment_μB_per_formula_unit": 0.4, "dimensions_of_bonding": 3, "is_polar": false, "nearest_neighbours_Å": {"Pd–Pd": 2.67, "Pd–Cu": 2.7}, "neighbours": {"Pd": "8 Pd (2 at 2.67, 2 at 2.73 and 4 at 2.74 Å) and 4 Cu (2 at 2.70 and 2 at 2.72 Å) [anticuboctahedron]", "Cu": "12 Pd (6 at 2.70 and 6 at 2.72 Å) [anticuboctahedron]"}, "shortest_distances_of_other_pairs_Å": {"Cu–Cu": 3.84}, "lowest_mixture_of_other_formulas": [{"formula": "PdCu", "space_group": "Pm-3m", "share_of_atoms": 0.5, "formation_energy_eV_per_atom": -0.124, "structure_is_from": "the Materials Project"}, {"formula": "Pd", "share_of_atoms": 0.5}], "energy_above_that_mixture_meV_per_atom": 20}, "structure": {"cell": {"a": 5.399, "c": 4.487}, "sites": [["Pd", "6h", 0.8317, 0.6634, 0.25], ["Cu", "2c", "1/3", "2/3", 0.25]], "relaxed_in": "r²SCAN", "before_relaxation": {"source": "a calculated one from the Alexandria database", "space_group": "P6_3/mmc", "cell": {"a": 5.471, "c": 4.537}, "sites": [["Pd", "6h", 0.8317, 0.6634, 0.25], ["Cu", "2c", "1/3", "2/3", 0.25]]}}, "notes_on_the_results": {"notes": ["Another structure of this formula, one built by analogy with a form of Pd₃Au, in space group Pm-3m, lies 19 meV per atom below the crystal. That structure has a formation energy of −0.061 eV per atom and 14.1 Å³ per atom, and is listed with 4 atoms in its primitive cell. On its own mesh of k-points, that structure's gap is zero in r²SCAN.", "The magnetic order is undecided, since the lowest states are too close to rank with confidence. DFT often gives a metal weak moments that the real one lacks, so this one's may not be real."]}, "run_times": {"relaxation_and_ground_state": ["The learned potential PET-MAD, first guess at the structure, which DFT may not use (8 atoms): 17 s on 4 vCPUs (Intel Xeon).", "r²SCAN single point, 12 runs (8 atoms): from 9 s (392 k-points, light settings) to 71 s (392 k-points, spin-polarised, light settings) on 4 vCPUs (Intel Xeon), summing to 6.5 min.", "r²SCAN single point, 3 runs (spin-polarised, light settings): from 9 s (16 atoms, 192 k-points) to 19 s (16 atoms, 196 k-points) on 16 vCPUs, summing to 45 s.", "r²SCAN relaxation (8 atoms, 441 k-points, 5 steps): 19 s on 4 vCPUs (Intel Xeon).", "r²SCAN relaxation (8 atoms, 891 k-points, 4 steps): 8 s on 16 vCPUs (Intel Xeon).", "r²SCAN single point with band energies (8 atoms, 891 k-points, bands at 166 k-points, spin-polarised): 8 s on 16 vCPUs (AMD EPYC).", "Together these used 44 vCPU-minutes."]}}